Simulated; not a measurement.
{"formula": "Sr2InGaO5", "space_group": "Cmc2_1", "property": "spin–orbit splittings at the band edges", "method": {"name": "r²SCAN with spin–orbit coupling", "program": "dft", "known_error": "In our tests on 11 semiconductors with no atom heavier than tellurium, r²SCAN's split-off energies were typically 5% under the measured ones (in Carrier and Wei, arXiv:cond-mat/0403409), while its gaps are usually too narrow, and its spin splittings have had only one test against measurement (Sakano et al., arXiv:1205.3005)."}, "notes": ["The bands, and so the gap, were made self-consistent with spin–orbit coupling, with no atom moved.", "Coordinates of k are in the reciprocal axes of the conventional cell.", "The remaining notes are on the crystal's structure and ground state.", "The gap in r²SCAN is typically 20 to 30% too narrow, by our tests."], "values": {"r²SCAN_gap_without_the_coupling_eV": 2.94, "r²SCAN_gap_with_the_coupling_eV": 2.94, "valence_top_at": "near k = (0.28, 0, 0)", "conduction_bottom_at": "Γ", "valence_spin_splitting_meV": 0, "conduction_spin_splitting_meV": 0, "conduction_spin_splitting_coefficient_α_eV_Å": "under 0.05"}, "structure": {"cell": {"a": 3.286, "b": 14.198, "c": 10.529}, "sites": [["Sr", "4a", 0, 0.1184, 0], ["Sr", "4a", 0, 0.1324, 0.4251], ["In", "4a", 0, 0.2177, 0.7047], ["Ga", "4a", 0, 0.4948, 0.2376], ["O", "4a", 0, 0.0539, 0.6758], ["O", "4a", 0, 0.2868, 0.0685], ["O", "4a", 0, 0.2955, 0.3385], ["O", "4a", 0, 0.3764, 0.6962], ["O", "4a", 0, 0.5002, 0.9121]], "relaxed_in": "r²SCAN", "starting_structure": "a calculated one from the Alexandria database"}, "ground_state": {"method": "r²SCAN", "program": "dft", "energy_above_hull_meV_per_atom": 21, "magnetic_order": "none"}, "notes_on_the_results": {"notes": ["Without the coupling, neither edge is a threefold level that lies clear of the other bands, so no split-off energy is given.", "Spins at the valence edge: the band's two branches lie within 1 meV of each other. The edge is a valley away from the k-points at which time reversal makes them meet, so it has no linear coefficient.", "Spins at the conduction edge: the band's two branches lie within 1 meV of each other. Near Γ they have no splitting that is linear in k, or one with a coefficient under 0.05 eV Å."]}, "run_times": {"this_property": ["r²SCAN+SOC single point with band energies (18 atoms, 81 k-points, with a search for the band edges over many further k-points): 70 s on 16 vCPUs (AMD EPYC)."]}}